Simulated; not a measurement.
{"formula": "BiOBr", "space_group": "P4/nmm", "property": "the gap and the moments in a hybrid functional", "method": {"name": "a hybrid functional, starting from the crystal as relaxed in r²SCAN+rVV10", "program": "dft", "settings": {"hybrid": "r2SCANh"}, "run_in": "r²SCANh", "as_run": ["The DFT code calculated the crystal as relaxed in r²SCAN+rVV10, with no atom moved, in r²SCANh, which has 10% exact exchange at every range, with the rest of exchange and correlation from r²SCAN."], "in_general": "Bands and any moments are made self-consistent in the hybrid from the ground state's magnetic order, with atoms held and without spin–orbit coupling. The less a crystal screens, the more exact exchange it needs. In our tests against 125 nonmagnetic solids' measured gaps, HSE06 was mostly nearer where PBE0 gave under 5 eV, which averaged 0.5 too wide. PBE0 was nearer above. Beyond 6.5 eV both fell short. The DFT code gives the levels and the moments, and our own scripts find the band edges among them.", "caveats": ["Spin–orbit coupling, which is left out, may narrow this gap. In our tests on 266 insulators with bismuth, pooled over methods from PBE and r²SCAN to hybrids and G₀W₀, it took 0.45 eV off the gap in the median, and up to 1.7."]}, "notes": ["The DFT code calculated the crystal as relaxed in r²SCAN+rVV10, with no atom moved, in r²SCANh, which has 10% exact exchange at every range, with the rest of exchange and correlation from r²SCAN."], "structure": {"origin_choice": 2, "cell": {"a": 3.919, "c": 8.161}, "sites": [["Bi", "2c", 0.25, 0.25, 0.1525], ["O", "2a", 0.75, 0.25, 0], ["Br", "2c", 0.25, 0.25, 0.6576]], "relaxed_in": "r²SCAN+rVV10", "starting_structure": "a measured one from the Crystallography Open Database"}, "values": {"band_gap_by_r²SCANh_in_eV": 3.12}, "notes_on_the_results": {"notes": ["Band gap (r²SCANh): 3.12 eV, indirect, from a point near k = (0.4, 0, 0.5) to Z. The least direct gap is 3.35 eV, at Z. Spin–orbit coupling, which is left out, may narrow this gap. In our tests on 266 insulators with bismuth, pooled over methods from PBE and r²SCAN to hybrids and G₀W₀, it took 0.45 eV off the gap in the median, and up to 1.7. r²SCAN+rVV10's own gap is 2.51 eV, and its least direct gap is 2.74 eV. Here k is in the reciprocal axes of the conventional cell."]}, "run_times": {"this_calculation": ["r²SCANh single point with band energies (6 atoms, 64 k-points, bands at 2 k-points): 10 s on 16 vCPUs (AMD EPYC)."]}}